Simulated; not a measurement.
{"formula": "CsNbB2O6", "space_group": "Pmn2_1", "property": "large polarons", "method": {"name": "r²SCAN, by Fröhlich's model and Feynman's solution of it, from the band masses, the Born charges and the vibrations at Γ", "program": "dft", "known_error": "In our tests on six simple semiconductors and halides, the electrons' coupling lay within 20% of the value that follows from measurements in five (listed by Devreese, arXiv:cond-mat/0004497) and was half of it in CuCl (whose measured phonon we took from memory), and holes, edges of d or f bands and compounds of Pb, Bi or Po weren't tested."}, "notes": ["Masses are in electron masses, at the polar phonons' energy from each band edge, and α is the Fröhlich coupling. The model leaves out short-range forces, which can trap a carrier whatever its α.", "Here k is in the reciprocal vectors of the cell that is given.", "The remaining notes are on the crystal's structure and ground state.", "In a wide-gap oxide of Ti, V, Nb, Ta, Mo or W, the gap in r²SCAN is typically 0 to 15% below the measured edge of absorption, by our tests."], "caution": "Some of these results are doubtful; see the notes after them.", "structure": {"cell": {"a": 7.579, "b": 3.996, "c": 9.766}, "sites": [["Cs", "2a", 0, 0.0305, 0], ["Nb", "2a", 0, 0.3859, 0.3897], ["B", "4b", 0.1632, 0.5111, 0.678], ["O", "2a", 0, 0.5346, 0.7439], ["O", "2a", 0, 0.937, 0.3889], ["O", "4b", 0.1765, 0.4408, 0.5429], ["O", "4b", 0.191, 0.4346, 0.2551]], "relaxed_in": "r²SCAN", "starting_structure": "a measured one from the Crystallography Open Database"}, "values": {"electron_frohlich_coupling": 3.37, "electron_polaron_binding_meV": 232, "electron_polaron_mass_m_e": 2.4, "hole_frohlich_coupling": null, "hole_polaron_binding_meV": null, "hole_polaron_mass_m_e": null, "mean_longitudinal_polar_phonon_meV": 65}, "ground_state": {"method": "r²SCAN", "program": "dft", "energy_above_hull_meV_per_atom": 0, "magnetic_order": "none"}, "notes_on_the_results": {"notes": ["ε∞ is 3.23 and ε₀ is 9.64, and 1/ε∞ − 1/ε₀, as a mean over directions, is 0.205. The longitudinal polar modes that screen most lie between 10 and 179 meV. One mean stands for them only roughly.", "Electrons, at Γ: the conductivity mass is 1.1, and α uses ⟨√m⟩² = 1.1. Summed over the polar modes, α is 3.37, and with a mean phonon of 66 meV the length √(ħ/2mω) is 7.4 Å. The polaron is bound by 232 meV, and its mass is 2.4. Another valley at the zone-boundary point k = (0.5, 0, 0.5), 0.14 eV further from the gap, is left out.", "Holes, at the zone-boundary point k = (0, 0.5, 0): the conductivity mass is 2.0, and α uses ⟨√m⟩² = 3.4. Summed over the polar modes, α is 6.07, and with a mean phonon of 66 meV the length √(ħ/2mω) is 4.1 Å. The polaron is bound by 447 meV, and its mass is 28. With the band's anisotropy, the coupling adds to the polaron's mass, to first order, as α = 8.78 would in a round band. By direction and band, the masses run from about 1.6 to 32 or more, so one mass stands for them only roughly. The polaron's binding and mass are unsure, since so strongly coupled a carrier may well trap itself and hop, which a large polaron's model doesn't describe. The conductivity mass and the polaron's mass are unsure, since they depend on how the band is interpolated and averaged between the calculated directions. None of these numbers for the holes counts as a value, since in some directions their band turns back short of the energy at which its mass is fitted, so that the fitted masses jump from one direction to the next, and since in r²SCAN another valley at a point near k = (0.38, 0.5, 0.39), or a flat stretch of the band, lies within 0.05 eV of their edge, and the model leaves that out.", "Each band within 0.12 eV of an edge is calculated out to 0.4 Å⁻¹ from it, and interpolated smoothly between the calculated directions. The conductivity mass is from the carriers' mean squared speed in those bands, by Boltzmann's weights. Their kT is set to two fifths of the phonons' energy, so that a parabolic band's current would be carried at that energy.", "For the coupling and the range of masses, a band is taken as a parabola in each direction, which understates α and the polaron's mass where it flattens further out. Where it doesn't reach the phonons' energy, the parabola is fitted where it comes nearest to that, and is rough. In the coupling, a split-off band counts by its Boltzmann factor at 300 K, or is left out if it's over 0.04 eV away and flat in some direction. A polaron's mass is the conductivity mass times the factor that Feynman's whole solution gives for the ellipsoid that best fits its band.", "The lowest vibration at Γ, at 21 cm⁻¹, is too near zero to tell whether the crystal would distort."]}, "run_times": {"this_property": ["r²SCAN DFPT Γ-point phonons, permittivity and Born charges with their ground state (20 atoms, 36 k-points, further k-points of its own for the field's response): 57 s on 16 vCPUs (AMD EPYC).", "r²SCAN single point with band energies, 2 runs (20 atoms, 36 k-points, bands at 56 k-points): 14 s each on 16 vCPUs (Intel Xeon).", "r²SCAN single point with band energies, 5 runs (20 atoms, 36 k-points): from 19 s (bands at 4 k-points) to 24 s (bands at 11 k-points) on 4 vCPUs (Intel Xeon), summing to 1.7 min.", "Together these used 30 vCPU-minutes."]}}